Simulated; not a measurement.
{"series": "The resistance of the Σ29 (423)[11-2] symmetric tilt boundary in cubic conductors", "what_changes": "the conductor, and with it any crystal structure and the boundary's lowest form, such as which element lies on its plane", "about": "These values are gathered from the members' own records, and the series may have further members that aren't given here. A pair of members is compared in the methods that have both. The methods disagree on it if two put it in opposite orders, each by more than any stated margin, and it's otherwise too close to tell if one is within that margin. Signs are counted likewise. A percentage is null where the mean size is within the margin. Agreement between methods doesn't show that they're right.", "quantities": [{"quantity": "the specific resistance at 300 K, in fΩ m²", "methods_and_checks": [{"for": ["Cu (fcc)", "Ag (fcc)", "Al (fcc)", "Mo (bcc)", "Nb (bcc)", "Rh (fcc)"], "about": "Landauer transmission from plane-wave DFT, in r²SCAN, PBEsol and LAK (the meta-GGA of Lebeda, Aschebrock and Kümmel), across one flat, ordered boundary that r²SCAN relaxed from potentials' proposals. The resistance leaves out the perfect crystals' ballistic one. This method missed its lab check. As a share of what measured polycrystals show for each boundary crossed, which is itself uncertain by up to twofold, the median resistance of clean coincidence boundaries was about 90% in Al, 20% in Cu and 20% in Ni. Against less certain measurements it was about 50% in Au and 80% in Mo. Aluminium's coherent twin resisted 9 times as much as in its one measurement, in each of two programs. Earlier studies by this method missed too, as real boundaries in bulk metals resisted more than the calculated ones."}, {"for": ["Al3Sc (L12)", "CoSi2 (fluorite)", "NiAl (CsCl type)", "NiSi2 (fluorite)", "RhAl (CsCl type)", "RuAl (CsCl type)", "TiN (rock salt)"], "about": "Landauer transmission from plane-wave DFT, in r²SCAN, PBEsol and LAK (the meta-GGA of Lebeda, Aschebrock and Kümmel), across one flat, ordered boundary that r²SCAN relaxed from potentials' proposals. The resistance leaves out the perfect crystals' ballistic one. We found no usable measurement of the resistance of a boundary or fault in such a compound. On elemental metals' clean boundaries this method missed its lab check, as in earlier studies, since real polycrystals resisted up to several times as much."}, {"for": ["Au (fcc)", "Ir (fcc)", "Ta (bcc)", "W (bcc)"], "about": "Landauer transmission from plane-wave DFT, in r²SCAN, PBEsol, LAK (the meta-GGA of Lebeda, Aschebrock and Kümmel) and PBEsol+SOC (with spin–orbit coupling), across one flat, ordered boundary that r²SCAN relaxed from potentials' proposals. The resistance leaves out the perfect crystals' ballistic one. This method missed its lab check. As a share of what measured polycrystals show for each boundary crossed, which is itself uncertain by up to twofold, the median resistance of clean coincidence boundaries was about 90% in Al, 20% in Cu and 20% in Ni. Against less certain measurements it was about 50% in Au and 80% in Mo. Aluminium's coherent twin resisted 9 times as much as in its one measurement, in each of two programs. Earlier studies by this method missed too, as real boundaries in bulk metals resisted more than the calculated ones."}, {"for": ["CoAl (CsCl type)"], "about": "The resistance leaves out the perfect crystals' ballistic one. We found no usable measurement of the resistance of a boundary or fault in such a compound. On elemental metals' clean boundaries this method missed its lab check, as in earlier studies, since real polycrystals resisted up to several times as much."}, {"for": ["IrAl (CsCl type)"], "about": "Landauer transmission from plane-wave DFT, in r²SCAN, PBEsol, LAK (the meta-GGA of Lebeda, Aschebrock and Kümmel) and PBEsol+SOC (with spin–orbit coupling), across one flat, ordered boundary that r²SCAN relaxed from potentials' proposals. The resistance leaves out the perfect crystals' ballistic one. We found no usable measurement of the resistance of a boundary or fault in such a compound. On elemental metals' clean boundaries this method missed its lab check, as in earlier studies, since real polycrystals resisted up to several times as much."}, {"for": ["Pd (fcc)"], "about": "The resistance leaves out the perfect crystals' ballistic one. This method missed its lab check. As a share of what measured polycrystals show for each boundary crossed, which is itself uncertain by up to twofold, the median resistance of clean coincidence boundaries was about 90% in Al, 20% in Cu and 20% in Ni. Against less certain measurements it was about 50% in Au and 80% in Mo. Aluminium's coherent twin resisted 9 times as much as in its one measurement, in each of two programs. Earlier studies by this method missed too, as real boundaries in bulk metals resisted more than the calculated ones."}, {"for": ["Pt (fcc)"], "about": "The resistance leaves out the perfect crystals' ballistic one. This method missed its lab check. As a share of what measured polycrystals show for each boundary crossed, which is itself uncertain by up to twofold, the median resistance of clean coincidence boundaries was about 90% in Al, 20% in Cu and 20% in Ni. Against less certain measurements it was about 50% in Au and 80% in Mo. Aluminium's coherent twin resisted 9 times as much as in its one measurement, in each of two programs. Earlier studies by this method missed too, as real boundaries in bulk metals resisted more than the calculated ones."}], "members": [{"member": "Cu (fcc)", "r²SCAN": 0.252, "PBEsol": 0.249, "LAK": 0.261}, {"member": "Ag (fcc)", "r²SCAN": 0.231, "PBEsol": 0.249, "LAK": 0.22}, {"member": "Al (fcc)", "r²SCAN": 0.43, "PBEsol": 0.363, "LAK": 0.449}, {"member": "Al3Sc (L12)", "r²SCAN": 1.97, "PBEsol": 1.94, "LAK": 2.0}, {"member": "Au (fcc)", "r²SCAN": 0.309, "PBEsol": 0.328, "LAK": 0.289, "PBEsol+SOC": 0.363}, {"member": "CoAl (CsCl type)"}, {"member": "CoSi2 (fluorite)", "r²SCAN": 1.85, "PBEsol": 1.74, "LAK": 1.93}, {"member": "Ir (fcc)", "note": "In the transmission's longer slab r²SCAN leaves a force of 0.11 eV/Å on a relaxed atom.", "r²SCAN": 0.544, "PBEsol": 0.528, "LAK": 0.575, "PBEsol+SOC": 0.571}, {"member": "IrAl (CsCl type)", "note": "In r²SCAN, PBEsol and LAK: a crystal's potential in the slab strays from its bulk's by over 0.15 eV somewhere, so the slab may be too short. In the transmission's longer slab r²SCAN leaves a force of 0.19 eV/Å on a relaxed atom.", "r²SCAN": 9.15, "PBEsol": 8.08, "LAK": 11.1, "PBEsol+SOC": 10.1}, {"member": "Mo (bcc)", "note": "In the transmission's longer slab r²SCAN leaves a force of 0.13 eV/Å on a relaxed atom.", "r²SCAN": 0.837, "PBEsol": 0.8, "LAK": 0.881}, {"member": "Nb (bcc)", "note": "In the transmission's longer slab r²SCAN leaves a force of 0.13 eV/Å on a relaxed atom.", "r²SCAN": 0.563, "PBEsol": 0.543, "LAK": 0.587}, {"member": "NiAl (CsCl type)", "r²SCAN": 0.517, "PBEsol": 0.501, "LAK": 0.546}, {"member": "NiSi2 (fluorite)", "r²SCAN": 3.28, "PBEsol": 2.83, "LAK": 3.6}, {"member": "Pd (fcc)"}, {"member": "Pt (fcc)"}, {"member": "Rh (fcc)", "r²SCAN": 0.395, "PBEsol": 0.401, "LAK": 0.391}, {"member": "RhAl (CsCl type)", "note": "In the transmission's longer slab r²SCAN leaves a force of 0.12 eV/Å on a relaxed atom.", "r²SCAN": 2.98, "PBEsol": 2.93, "LAK": 3.09}, {"member": "RuAl (CsCl type)", "r²SCAN": 1.07, "PBEsol": 1.01, "LAK": 1.15}, {"member": "Ta (bcc)", "r²SCAN": 0.687, "PBEsol": 0.644, "LAK": 0.753, "PBEsol+SOC": 0.654}, {"member": "TiN (rock salt)", "note": "In the transmission's longer slab r²SCAN leaves a force of 0.15 eV/Å on a relaxed atom.", "r²SCAN": 1.14, "PBEsol": 1.12, "LAK": 1.16}, {"member": "W (bcc)", "note": "In the transmission's longer slab r²SCAN leaves a force of 0.13 eV/Å on a relaxed atom.", "r²SCAN": 1.59, "PBEsol": 1.43, "LAK": 1.9, "PBEsol+SOC": 1.63}]}]}